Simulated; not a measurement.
{"formula": "Sr2Fe2Ge2C", "space_group": "C2/m", "property": "orbital make-up of the electronic states", "method": {"name": "r²SCAN, with Löwdin's projections of the states", "program": "our DFT code", "known_error": "In our tests on 61 crystals, our DFT code and VASP agreed within 0.05 eV on a centre and 1 point on a share nine times in ten, but another choice of orbitals often changes a share by 10 to 60% of itself, and typically moves a centre by 0.1 eV, or by 0.3 for an early metal's d and 0.7 for a metal's p."}, "notes": ["Our DFT code projects the states on free atoms' orbitals, made orthogonal by Löwdin's method, and our own script averages over energy, so counts and shares are approximate.", "A shell's centre is the mean energy of the middle 80% of its filled states, over all its element's atoms, and its marks are the means around their 10% and 90% points. Its count includes its share of the bonds, so a formally empty shell has one too.", "Energies are from the Fermi level, and states are counted down to −12 eV, or −17 for Ge 4s, Ge 4p and C 2p. A shell may have gaps between its marks, so its centre is a mean and needn't be a level. Weight in a distant band can pull a mark far out, and the centre too.", "Densities of states are of both spins, and are converged to about 5%, except beside narrow peaks and in dips. Those at the Fermi level are averaged over about 0.1 eV, so beside a steep edge they take in its tail.", "The rest of the states lies in shells that aren't named, such as most elements' outer s, or in no orbital, as between the atoms. Most metals' empty p shells aren't projected on, so their neighbours' counts and shares take in part of that weight.", "The empty d shell of Sr is projected on for the shares, and not for the counts.", "The d shell of Sr is wide enough to take in part of the neighbours' states, so its weight at the Fermi level can be too high.", "The remaining notes are on the crystal's structure and ground state.", "r²SCAN puts the magnetic metals Cr, Fe and Co too low in energy beside many of their compounds, so one that has been made can seem unstable, most of all where that element is among its competing phases.", "r²SCAN can give a metal moments that are too large, or that the real one lacks, and can choose the wrong order."], "structure": {"cell": {"a": 11.362, "b": 4.176, "c": 7.376, "beta": 127.9}, "sites": [["Sr", "4i", 0.4419, 0, 0.6988], ["Fe", "4i", 0.1844, 0, 0.0801], ["Ge", "4i", 0.188, 0, 0.7553], ["C", "2a", 0, 0, 0]], "relaxed_in": "r²SCAN", "starting_structure": "a calculated one from the Alexandria database"}, "values": {"filled_shells": {"Fe 3d": {"electrons_per_atom": 6.8, "centre_eV": -2.55, "lower_mark_eV": -4.2, "upper_mark_eV": -0.7}, "Ge 4s": {"electrons_per_atom": 1.6, "centre_eV": -8.55, "lower_mark_eV": -9.3, "upper_mark_eV": -5.4}, "Ge 4p": {"electrons_per_atom": 3.5, "centre_eV": -2.36, "lower_mark_eV": -4.1, "upper_mark_eV": -0.8}, "C 2p": {"electrons_per_atom": 3.5, "centre_eV": -2.99, "lower_mark_eV": -4.4, "upper_mark_eV": -1.1}}, "states_at_the_fermi_level_per_eV_per_atom": 0.5, "mean_states_per_eV_per_atom_in_ranges_from_the_fermi_level": {"−1.5 to 0 eV": 0.69, "−0.3 to 0 eV": 0.42, "0 to 0.3 eV": 0.4, "0 to 1.5 eV": 0.49}, "shares_at_the_fermi_level_percent": {"Fe 3d": 54, "Ge 4p": 22, "Sr 4d": 14, "C 2p": 4, "Ge 4s": 1, "the rest": 5}, "states_at_the_fermi_level_per_eV_per_atom_of_its_element": {"Sr 4d": 0.24, "Fe 3d": 0.94, "Ge 4s": 0.021, "Ge 4p": 0.38, "C 2p": 0.14}}, "ground_state": {"method": "r²SCAN", "program": "our DFT code", "energy_above_hull_meV_per_atom": 149, "magnetic_order": "antiferromagnetic"}, "notes_on_the_results": {"notes": ["Within 1.5 eV of the Fermi level the density of states, per eV and atom and averaged over about 0.1 eV, is highest (1.15) at −1.45 eV. It stays above half of that from −1.63 to −0.98 eV, which reaches beyond those 1.5 eV. Within 1.5 eV of the Fermi level it is lowest (0.35) at +0.35 eV."]}, "run_times": {"this_property": ["Our DFT code, r²SCAN single point with density of states, 2 runs (7 atoms, 10×10×10 k-mesh, 18×18×18 k-mesh for the density of states, spin-polarised): 3.4 to 4.8 min each on 16 vCPUs (AMD EPYC).", "Of these, the runs added for the analysis of the shells (methods run: r²SCAN) used 77 vCPU-minutes.", "Of these, the runs added for the analysis of the Fermi level (methods run: r²SCAN) used 55 vCPU-minutes.", "A calculation may also rest on runs that weren't added for it."]}}